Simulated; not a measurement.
{"formula": "C4H5O2N3", "space_group": "P2_1", "property": "relaxed structure and formation energy", "method": {"name": "r²SCAN+rVV10", "program": "dft", "known_error": "On molecular and organic crystals with hydrogen in our tests, none with a Hubbard U, it put 14 formation energies 0.1 eV per atom below their measured enthalpies, and made volumes 5% too small, on average. Its competing phases and elements may have used any of our builds. Put on one zero, their energies agreed within 0.13 meV per atom in nine of ten, but about one magnetic run in fifty ended in another state."}, "notes": ["The hull is built from a list of measured and predicted phases of these elements, in the same method. Most of those were relaxed by a learned potential and then loosely by DFT, which in a few left the potential's cell as it was.", "The formation energy leaves out zero-point energy, which matters with so much hydrogen, and in our tests those of compounds rich in N–H bonds lay 0.06 to 0.19 eV per atom below their measured enthalpies.", "The cohesive energy is relative to free atoms, and not to free molecules.", "An organic compound can lie far above the hull and still keep, since its bonds change only over high barriers.", "A label such as C1 counts that element's sites, in the structure's order.", "The formation energy is relative to graphite, H₂ molecules, O₂ molecules and N₂ molecules.", "In a crystal of molecules, the gap in r²SCAN+rVV10 was typically 35 to 45% narrower than by G₀W₀ in our tests."], "caution": "Some of these results are doubtful; see the notes after them.", "structure": {"cell": {"a": 4.565, "b": 4.935, "c": 10.511, "beta": 90.55}, "sites": [["C", "2a", 0.0541, 0, 0.1235], ["C", "2a", 0.0562, 0.391, 0.6767], ["C", "2a", 0.1282, 0.5714, 0.7764], ["C", "2a", 0.3487, 0.7872, 0.775], ["H", "2a", 0.0767, 0.0819, 0.0292], ["H", "2a", 0.1336, 0.2077, 0.5084], ["H", "2a", 0.2794, 0.5582, 0.318], ["H", "2a", 0.3547, 0.48, 0.5468], ["H", "2a", 0.3842, 0.6712, 0.1203], ["O", "2a", 0.3858, 0.9211, 0.876], ["O", "2a", 0.4868, 0.8223, 0.6712], ["N", "2a", 0.1557, 0.7261, 0.2819], ["N", "2a", 0.1599, 0.3846, 0.5562], ["N", "2a", 0.2207, 0.7947, 0.1605]], "relaxed_in": "r²SCAN+rVV10", "before_relaxation": {"source": "a measured one from the Crystallography Open Database", "space_group": "P2_1", "cell": {"a": 4.7, "b": 5.023, "c": 10.899, "beta": 90}, "sites": [["C", "2a", 0.0411, 0, 0.1269], ["C", "2a", 0.0592, 0.4017, 0.6798], ["C", "2a", 0.1336, 0.5732, 0.7755], ["C", "2a", 0.3444, 0.7829, 0.7768], ["H", "2a", 0.0444, 0.0728, 0.0447], ["H", "2a", 0.1336, 0.24, 0.5194], ["H", "2a", 0.2554, 0.6145, 0.3225], ["H", "2a", 0.3387, 0.4593, 0.5513], ["H", "2a", 0.343, 0.6972, 0.1279], ["O", "2a", 0.3876, 0.9124, 0.8736], ["O", "2a", 0.4826, 0.8264, 0.6758], ["N", "2a", 0.1466, 0.7391, 0.282], ["N", "2a", 0.1557, 0.3962, 0.5622], ["N", "2a", 0.2054, 0.8024, 0.1635]]}}, "values": {"formation_energy_eV_per_atom": -0.368, "energy_above_hull_meV_per_atom": 168, "cohesive_energy_eV_per_atom": 4.84, "band_gap_eV": 3.81, "gap_is_direct": true, "least_direct_gap_eV": 3.81, "density_g_per_cm3": 1.78, "volume_Å3_per_atom": 8.46, "magnetic_order": "none", "dimensions_of_bonding": 0, "is_polar": true, "nearest_neighbours_Å": {"H–N": 1.01, "C–H": 1.08, "C–O": 1.26, "C–N": 1.32, "C–C": 1.39}, "neighbours": {"C1": "1 H at 1.08 Å, 1 N at 1.32 Å and 1 C at 1.39 Å (N–C–C 109°)", "C2": "2 N at 1.34 and 1.36 Å and 1 C at 1.41 Å", "C3": "3 C (1 at 1.39, 1 at 1.41 and 1 at 1.47 Å)", "C4": "2 O at 1.26 and 1.28 Å (126° apart) and 1 C at 1.47 Å", "H1": "1 C at 1.08 Å", "H2": "1 N at 1.01 Å, facing 1 N at 2.19 Å (N–H···N 148°)", "H3 and H5": "1 N at 1.05 to 1.07 Å, facing 1 O at 1.58 to 1.62 Å (N–H···O 153 to 161°)", "H4": "1 N at 1.01 Å, facing 1 O at 2.22 Å (N–H···O 122°)", "O1 and O2": "1 C at 1.26 to 1.28 Å", "N1 and N3": "1 H at 1.05 to 1.07 Å, 1 C at 1.32 to 1.34 Å and 1 N at 1.36 Å (C–N–N 109 to 110°)", "N2": "2 H at 1.01 Å (117° apart) and 1 C at 1.36 Å"}, "lowest_mixture_of_other_formulas": [{"formula": "NH4CH2O2N", "space_group": "Ibam", "share_of_atoms": 0.491, "formation_energy_eV_per_atom": -0.731, "structure_is_from": "the Materials Project"}, {"formula": "C", "share_of_atoms": 0.223}, {"formula": "NH4HCO3", "space_group": "Pccn", "share_of_atoms": 0.179, "formation_energy_eV_per_atom": -0.965, "structure_is_from": "the Materials Project"}, {"formula": "N2", "space_group": "P4_2/mnm", "share_of_atoms": 0.107, "formation_energy_eV_per_atom": -0.047, "structure_is_from": "the Materials Project"}], "energy_above_that_mixture_meV_per_atom": 168}, "measured": ["Measured at 296 K: a = 4.700 Å, b = 5.023 Å, c = 10.899 Å and β = 90.00° (Dobson and Gerkin, Acta Crystallographica C, 1998; COD 2007009). The relaxed volume is 8.0% smaller. In the measured cell, the relaxed fractional coordinates put every atom but H within 0.09 Å of its measured place, and every H within 0.29 Å. A measured place of H is often rough, above all where it was found with X-rays, which hardly see H and put it too near the atom that it is bonded to.", "Measured: volume 9.91 Å³/atom (170 K, diffraction)."], "notes_on_the_results": {"notes": ["DFT reaches this structure both by itself and after a learned potential has taken the relaxation's first steps. No distortion of lower symmetry was looked for, except any that an order of spins or orbitals brings, so the crystal may be unstable against one.", "Its volume ends 8% smaller than in the measured structure from which it began. The calculation leaves out thermal and zero-point expansion.", "The strongest bonds, judged by their lengths, form separate C₄H₅O₂N₃ groups, and the shortest contact between those is H–O at 1.58 Å. Between atoms other than H it is O–N at 2.60 Å.", "Learned potentials relaxed some other structures of this formula and put them higher, and DFT didn't calculate them, so one may still be lower.", "No moments survive from a start with parallel spins.", "The band gap is direct, at the zone-boundary point k = (0.5, 0, 0). The conduction bands are as low at the zone-boundary point k = (0.5, 0, −0.5), to within 0.01 eV. Here k is in the reciprocal axes of the conventional cell."]}, "run_times": {"relaxation_and_ground_state": ["The learned potential PET-MAD, first guess at the structure, which DFT may not use (28 atoms): 26 s on 4 vCPUs (AMD EPYC).", "r²SCAN+rVV10 single point, 2 runs (28 atoms, 40 k-points, spin-polarised): 8 to 9 s each on 16 vCPUs (AMD EPYC).", "r²SCAN+rVV10 relaxation, 5 runs (28 atoms): from 7 s (24 k-points, 3 steps) to 16 s (40 k-points, 13 steps) on 16 vCPUs (AMD EPYC), summing to 59 s.", "r²SCAN+rVV10 single point with band energies, 2 runs (28 atoms, 40 k-points): 8 s (bands at 45 k-points) and 14 s (bands at 103 k-points) on 16 vCPUs (AMD EPYC).", "Together these used 28 vCPU-minutes."]}}